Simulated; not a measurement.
{"formula": "Fe2AlGe", "space_group": "P4/mmm", "property": "relaxed structure and formation energy", "method": {"name": "r²SCAN", "program": "dft", "known_error": "On magnetic metals in our tests, it missed measured formation enthalpies by 0.08 eV per atom and volumes by 2% on average. Its competing phases and elements may have used any of our builds. Put on one zero, their energies agreed within 0.13 meV per atom in nine of ten, but about one magnetic run in fifty ended in another state."}, "notes": ["A learned potential took the relaxation's first steps, and DFT finished it. No distortion of lower symmetry was looked for, except any that an order of spins or orbitals brings, so the crystal may be unstable against one.", "The hull is built from a list of measured and predicted phases of these elements, in the same method. Most of those were relaxed by a learned potential and then loosely by DFT, which in a few left the potential's cell as it was.", "In our tests the cohesive energies of 22 transition metals missed by 0.4 eV per atom on average, and a compound carries its elements' errors in proportion.", "The states at the Fermi level are averaged over about 0.1 eV.", "The formation energy is relative to ferromagnetic bcc Fe, fcc Al and diamond Ge.", "r²SCAN puts the magnetic metals Cr, Fe and Co too low in energy beside many of their compounds, so one that has been made can seem unstable, most of all where that element is among its competing phases. In our tests, the formation energies of CoSb, Co₂P, Zr₂Co, HfCo₂, FeGe, FeSi and Cr₃Si lay about 0.1 to 0.2 eV per atom above measured ones, but those of Pt's alloys with Cr or Fe (CrPt₃, FePt, FePt₃ and Fe₃Pt) lay about as far below.", "r²SCAN can give a metal moments that are too large, or that the real one lacks, and can choose the wrong order."], "caution": "Some of these results are doubtful; see the notes after them.", "values": {"formation_energy_eV_per_atom": 0.021, "energy_above_hull_meV_per_atom": 191, "cohesive_energy_eV_per_atom": 4.18, "band_gap_eV": 0.0, "states_at_fermi_level_per_eV_per_atom": 0.65, "unenhanced_sommerfeld_coefficient_mJ_per_K2_per_mol_of_atoms": 1.52, "density_g_per_cm3": 7.14, "volume_Å3_per_atom": 12.28, "magnetic_order": "antiferromagnetic", "kind_of_order_is_decided_in_this_method": true, "net_moment_μB_per_formula_unit": 0.0, "dimensions_of_bonding": 3, "is_polar": false, "nearest_neighbours_Å": {"Fe–Ge": 2.48, "Fe–Al": 2.55}, "neighbours": {"Fe": "4 Ge at 2.48 Å, 4 Al at 2.55 Å and 5 Fe (1 at 2.79 and 4 at 2.91 Å)", "Al": "8 Fe at 2.55 Å, 4 Al at 2.91 Å and 2 Ge at 2.91 Å", "Ge": "8 Fe at 2.48 Å, 4 Ge at 2.91 Å and 2 Al at 2.91 Å"}, "lowest_mixture_of_other_formulas": [{"formula": "Fe2Al", "space_group": "P-3m1", "share_of_atoms": 0.75, "formation_energy_eV_per_atom": -0.227, "structure_is_from": "Alexandria"}, {"formula": "Ge", "share_of_atoms": 0.25}], "energy_above_that_mixture_meV_per_atom": 191}, "structure": {"cell": {"a": 2.906, "c": 5.817}, "sites": [["Fe", "2g", 0, 0, 0.2598], ["Al", "1c", 0.5, 0.5, 0], ["Ge", "1d", 0.5, 0.5, 0.5]], "relaxed_in": "r²SCAN", "before_relaxation": {"source": "a calculated one from the Alexandria database", "space_group": "P4/mmm", "cell": {"a": 2.88, "c": 5.695}, "sites": [["Fe", "2g", 0, 0, 0.2592], ["Al", "1c", 0.5, 0.5, 0], ["Ge", "1d", 0.5, 0.5, 0.5]]}}, "notes_on_the_results": {"notes": ["Another structure of this formula, one from the Materials Project in space group Fm-3m, lies 7 meV per atom above the crystal.", "In its magnetic order, a distortion strains the crystal by up to 1.3%, which is averaged out in the structure that is given."]}, "run_times": {"relaxation_and_ground_state": ["The learned potential PET-OMat, first guess at the structure, which DFT may not use (4 atoms): 10 s on 4 vCPUs (Intel Xeon).", "r²SCAN single point, 37 runs: from 7 s (4 atoms, 192 k-points, spin-polarised) to 22 s (8 atoms, 512 k-points, spin-polarised, light settings) on 4 vCPUs (AMD EPYC), summing to 7.2 min.", "r²SCAN single point, 2 runs (spin-polarised): 11 s (16 atoms, 256 k-points, light settings) and 23 s (8 atoms, 2,304 k-points) on 16 vCPUs (AMD EPYC).", "r²SCAN relaxation, 4 runs (4 atoms, spin-polarised): from 16 s (810 k-points, 5 steps) to 27 s (810 k-points, 10 steps) on 4 vCPUs (AMD EPYC), summing to 86 s.", "r²SCAN relaxation, 5 runs (spin-polarised): from 8 s (8 atoms, 392 k-points, 7 steps) to 17 s (4 atoms, 4,624 k-points, 4 steps) on 16 vCPUs (AMD EPYC), summing to 64 s.", "r²SCAN single point with band energies (8 atoms, 2,304 k-points, bands at 380 k-points, spin-polarised): 23 s on 16 vCPUs (AMD EPYC).", "Together these used 67 vCPU-minutes."]}}